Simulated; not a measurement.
{"formula": "CsRbPaBr6", "space_group": "P-31c", "property": "magnetic ordering temperature, exchange couplings and magnons", "method": {"name": "r²SCAN+rVV10 fit to collinear orders' energies, with a classical Monte Carlo", "program": "The DFT code and UppASD 6.0.2", "known_error": "Our tests had too few crystals with such spins to give its error."}, "notes": ["These values belong to the calculated collinear order, which may well not be the real one, and another order would have others.", "The couplings are from the energies of collinear orders, with the relaxed crystal held. 9 runs were made, in cells of up to 36 atoms. The k-meshes have 8 to 18 points.", "The remaining notes are on the crystal's structure and ground state.", "Few compounds of Pa have been made, so a missing competing phase is likelier than usual.", "A partly filled 5f shell has several states in r²SCAN, and a calculation can end in one that is up to 0.1 eV per atom above the lowest, with another gap and another ranking of the magnetic orders.", "r²SCAN puts the filled 5f levels of protactinium too high and the empty ones too low, so the real gap may be much wider than r²SCAN's, as it was by 1.5 to 2 eV in our tests of three dioxides.", "With spin–orbit coupling a gap in r²SCAN+rVV10 is usually too narrow, so it needn't be nearer the real one than the gap without.", "r²SCAN+rVV10 can choose the wrong magnetic order, or give one to a crystal that really has none."], "caution": "Some of these results are doubtful; see the notes after them.", "structure": {"cell": {"a": 8.647, "c": 11.716}, "sites": [["Cs", "2c", "1/3", "2/3", 0.25], ["Rb", "2b", 0, 0, 0], ["Pa", "2d", "2/3", "1/3", 0.25], ["Br", "12i", 0.072, 0.3946, 0.6141]], "relaxed_in": "r²SCAN+rVV10", "starting_structure": "a calculated one from the Alexandria database"}, "values": {"curie_temperature_K": null}, "ground_state": {"method": "r²SCAN+rVV10", "program": "dft", "energy_above_hull_meV_per_atom": 66, "magnetic_order": "ferromagnetic", "kind_of_order_is_decided_in_this_method": false}, "notes_on_the_results": {"notes": ["Because of the f moments of Pa, none of the figures below is given as a value.", "They are fitted to E = −Σ J e·e over pairs of unit vectors, so a positive J favours parallel spins. There are 2 couplings, out to 8.6 Å, which take in those of longer bonds. Of the couplings, 1 is too small to tell from none, and taken as none. The fit misses the energies by 0.00 meV per spin, where those energies span 0.05 meV per spin. The spins are Pa 1.0 μB, by the orders' net moments. Spin–orbit coupling is left out, and the functional describes the f moments of Pa badly, so what follows may be far from the truth. One of the orders lies 0.05 meV per spin below the calculated order.", "No coupling reaches 0.01 meV, so its spins are as good as free, and there are no values.", "The remaining notes are on the crystal's structure and ground state.", "The ground state's moments on protactinium are the spins alone, without the orbital moments that spin–orbit coupling brings. The real moments on protactinium, and their order, may be quite different, or they may vanish.", "The magnetic order is undecided, since the lowest states are too close to rank with confidence. The spins lie 7.7 Å or more apart and hardly couple, so they would be paramagnetic at all but the lowest temperatures."]}, "run_times": {"this_property": ["r²SCAN+rVV10 single point, 2 runs (18 atoms, 18 k-points, spin-polarised): 41 to 49 s each on 4 vCPUs (Intel Xeon).", "r²SCAN+rVV10 single point, 7 runs (36 atoms, spin-polarised): from 18 s to 42 s (both of those: 9 k-points) on 16 vCPUs (Intel Xeon), summing to 3.6 min.", "Together these used 64 vCPU-minutes."]}}